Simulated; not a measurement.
{"formula": "Ba4Sn2O", "space_group": "P2_1/m", "property": "Seebeck coefficient against doping and temperature", "of": {"carriers": "holes"}, "method": {"name": "Boltzmann equation at a constant relaxation time, on r²SCAN's bands with spin–orbit coupling", "program": "The DFT code and BoltzTraP2 26.3.1", "known_error": "In our tests on six undoped semimetals at 300 K, it had the wrong sign in four, and missed the measured coefficients by 9 to 177 μV/K. In later tests with the DFT code on ScAs and WSi₂, whose bands overlap by over 1 eV, it had the right signs, and missed their small coefficients by up to 7 μV/K. In our tests on 18 doped crystals with gaps under 1 eV in r²SCAN, it missed 76 measured coefficients by 24 μV/K in the median, and nine in ten by under 100. Our checks add no k-points between the lines that a note describes, so a value can occasionally be off by several times what they show, above all where many bands cross near an edge, as in a supercell."}, "notes": ["Each mass is that of one parabolic band with as many holes and the same conductivity or Seebeck coefficient. Those are of the holes alone, and count the undoped crystal's own among them.", "While one sign of carrier conducts, the coefficient depends on how the relaxation time changes with energy, and not on its length. The second set of values has scattering in proportion to the density of states, which in doped crystals missed measurements by more, nearly always falling short, and sometimes had the wrong sign. Among undoped semimetals it had the measured sign in CoSi, NbP, NbAs, TaAs and ScAs, but on r²SCAN's bands not in Fe₂VAl.", "Doping only moves the Fermi level in the static crystal's bands, which is crude at 10²¹ per cm³. Phonon drag and polarons are left out, and whether the crystal can be so doped or so heated isn't calculated."], "caution": "Some of these results are doubtful; see the notes after them.", "structure": {"cell": {"a": 8.376, "b": 7.612, "c": 8.923, "beta": 104.19}, "sites": [["Ba", "2e", 0.076, 0.25, 0.377], ["Ba", "2e", 0.5858, 0.25, 0.4387], ["Ba", "4f", 0.2723, 0.0026, 0.0656], ["Sn", "2e", 0.3591, 0.25, 0.7425], ["Sn", "2e", 0.9981, 0.25, 0.7585], ["O", "2e", 0.3152, 0.25, 0.2511]], "relaxed_in": "r²SCAN", "starting_structure": "a calculated one from the Alexandria database"}, "values": {"net_doping_per_cm3": [1e+18, 1e+19, 1e+20, 1e+21], "seebeck_coefficient_microvolt_per_K": {"300 K": [-17, -9, 46, 10], "600 K": [-21, -18, 15, 23], "900 K": [-23, -21, -3, 33]}, "seebeck_coefficient_with_scattering_by_density_of_states_microvolt_per_K": {"300 K": [28, 31, 55, -9], "600 K": [47, 48, 54, -13], "900 K": [42, 43, 45, -9]}, "seebeck_coefficient_by_axis_microvolt_per_K": {"best conducting": {"300 K": [null, -15, 55, 9], "600 K": [-38, -34, 6, 24], "900 K": [-37, -35, -14, 34]}, "second": {"300 K": [9, 15, 63, 12], "600 K": [43, 45, 65, 24], "900 K": [43, 45, 56, 36]}, "third": {"300 K": [-39, -37, -20, -51], "600 K": [-89, -88, -84, -36], "900 K": [-121, -121, -121, -31]}}, "conductivity_over_relaxation_time_1e18_per_ohm_m_s": {"300 K": [5.4, 5.4, 6.3, 23], "600 K": [9.2, 9.2, 9.4, 21], "900 K": [13, 13, 13, 20]}, "conductivity_over_relaxation_time_by_axis_1e18_per_ohm_m_s": {"best conducting": {"300 K": [null, 7.8, 9.5, 38], "600 K": [15, 15, 15, 36], "900 K": [22, 22, 22, 34]}, "second": {"300 K": [5.3, 5.3, 6.6, 29], "600 K": [8.2, 8.3, 9.3, 27], "900 K": [11, 11, 12, 24]}, "third": {"300 K": [3.1, 3.1, 2.9, 0.72], "600 K": [4.0, 4.0, 3.5, 1.0], "900 K": [4.6, 4.5, 4.0, 1.6]}}, "undoped_seebeck_coefficient_microvolt_per_K": {"300 K": -18, "600 K": -22, "900 K": -23}, "undoped_seebeck_coefficient_with_scattering_by_density_of_states_microvolt_per_K": {"300 K": 27, "600 K": 47, "900 K": 42}, "undoped_seebeck_coefficient_by_axis_microvolt_per_K": {"best conducting": {"300 K": null, "600 K": -38, "900 K": -37}, "second": {"300 K": 8, "600 K": 42, "900 K": 43}, "third": {"300 K": -40, "600 K": -89, "900 K": -121}}, "undoped_conductivity_over_relaxation_time_1e18_per_ohm_m_s": {"300 K": 5.4, "600 K": 9.2, "900 K": 13}, "undoped_conductivity_over_relaxation_time_by_axis_1e18_per_ohm_m_s": {"best conducting": {"300 K": null, "600 K": 15, "900 K": 22}, "second": {"300 K": 5.3, "600 K": 8.2, "900 K": 11}, "third": {"300 K": 3.2, "600 K": 4.0, "900 K": 4.6}}, "undoped_carriers_of_each_sign_per_cm3": {"300 K": 5e+19, "600 K": 1.2e+20, "900 K": 2.1e+20}, "fermi_level_below_the_valence_band_top_eV": {"300 K": [0.03, 0.04, 0.07, 0.35], "600 K": [0.05, 0.05, 0.08, 0.34], "900 K": [0.07, 0.07, 0.09, 0.31]}, "conductivity_mass_in_electron_masses": {"300 K": [0.54, 0.54, 0.61, 1.2], "600 K": [0.71, 0.71, 0.74, 1.3], "900 K": [0.88, 0.88, 0.91, 1.5]}, "seebeck_mass_in_electron_masses": {"300 K": [0.96, 0.96, 0.89, 0.33], "600 K": [0.8, 0.8, 0.78, 0.4], "900 K": [0.71, 0.71, 0.7, 0.47]}, "highest_power_factor_over_relaxation_time_1e10_W_per_m_K2_s": {"300 K": 2.5, "600 K": 3.6, "900 K": 3.0}, "doping_at_that_power_factor_per_cm3": {"300 K": 2e+20, "600 K": 4e+20, "900 K": 7e+20}, "seebeck_coefficient_at_that_power_factor_microvolt_per_K": {"300 K": 52, "600 K": 51, "900 K": 42}, "overlap_of_these_bands_eV": 0.07}, "ground_state": {"method": "r²SCAN", "program": "dft", "energy_above_hull_meV_per_atom": 90, "magnetic_order": "none"}, "notes_on_the_results": {"notes": ["The undoped crystal's own electrons and holes change the coefficient by 10 μV/K or more up to 10²⁰ per cm³ at 300 K, up to 10²⁰ at 600 K and up to 10²⁰ at 900 K, and the second set's often at heavier doping and lower temperature too. Those values, of which some even have their sign reversed, hang on the overlap, and on giving electrons and holes the same relaxation time. r²SCAN can close a real gap. HSE06 gives these bands no gap.", "The bands have an overlap of 0.07 eV, against an overlap of 0.08 eV without spin–orbit coupling. A narrow gap or an overlap can change much with the method, and these results with it.", "Within 0.3 eV of their top, the valence bands have maxima at a point near k = (0.13, 0, 0.06) (2 valleys). Here k is in the reciprocal axes of the conventional cell. Valleys with a barrier of under 15 meV between them count as one. Where two bands cross, the interpolation can make the crossing look like a valley.", "The sums count the calculated bands' states within 1.2 eV of the band edges, with BoltzTraP2's limit on the Fermi function's argument (fd._FD_XMAX) set to 60. For the second set, our script finds the mean squared velocity at each energy in bins of 0.005 meV, on up to eight randomly shifted k-meshes.", "BoltzTraP2 interpolated the bands from 1,579 k-points that symmetry leaves distinct, and misses further points near the edges by about 1 meV. The crystal's lattice planes lie up to 8.7 Å apart, so each k-point near a band edge was put on a line of 16 across the zone, at right angles to those planes. As a check, the sums were repeated with lines of half as many, and with a Fourier series that is smoother from one line to the next, and on a coarser mesh of the interpolated bands, each time with other random shifts. That changes the given tables of Seebeck coefficients and conductivities by 5% or less, with a coefficient's size taken as at least 86 μV/K and at most 500. Any that it changes by over 5%, or doesn't give, is null, as is an axis's coefficient wherever its conductivity is. So is any mass or power factor that rests on one, or itself changes by over 10%, or whose best doping isn't settled.", "If the real crystal has a gap, even HSE06 may leave it too narrow or closed, since the structure was relaxed without one, which can move the bonds that set it.", "The undoped values hang on the overlap, and the coefficient above all on the assumption that electrons and holes have the same relaxation time. At 300, 600 and 900 K the two sets disagree even in its sign, so the bands alone don't settle it.", "The values without an axis are for grains of all orientations side by side. In so low a symmetry the axes are the conductivity's principal ones, which are found anew at each doping and temperature. It can conduct under 5% as well along the third as it does at best, so the coefficient there is of little use, and a few carriers of the other sign can set it.", "The highest power factor is sought among the dopings of 10¹⁷ to 10²¹ per cm³ that give the coefficient the carriers' own sign, and leave the Fermi level within 0.5 eV of the overlap. At 300, 600 and 900 K its coefficient is under 100 μV/K in size, so the carriers' own conduction of heat would leave a poor thermoelectric.", "The remaining notes are on the crystal's structure and ground state.", "The ground state's bands, in r²SCAN, touch or overlap only slightly, and that functional can close a real gap."]}, "run_times": {"this_property": ["r²SCAN+SOC single point with band energies, 4 runs (14 atoms, 96 k-points): from 41 s (bands at 28 k-points) to 4.4 min (bands at 116 k-points) on 16 vCPUs (AMD EPYC), summing to 8.7 min.", "r²SCAN+SOC single point with band energies, 5 runs (14 atoms, 96 k-points): from 3.6 min to 10 min (both of those: bands at 243 k-points) on 16 vCPUs (Intel Xeon), summing to 29 min.", "BoltzTraP2, band interpolation and Boltzmann transport, 4 runs (14 atoms, 14 bands): from 38 s to 60 s (both of those: 1,579 irreducible k-points) on 4 vCPUs (Intel Xeon), summing to 3.4 min.", "BoltzTraP2, band interpolation and search for valleys (14 atoms, 14 bands, 368 irreducible k-points): 8 s on 4 vCPUs (Intel Xeon).", "Together these used 10 vCPU-hours."]}}